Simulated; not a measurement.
{"formula": "Cu2ZnGeSe4", "space_group": "I-42m", "property": "vacancy", "of": {"defect": "Se vacancy", "charge": 0}, "method": {"name": "r²SCAN supercell, relaxed in a fixed cell", "program": "dft", "known_error": "In 25 pure metals the vacancy's energy was 0.3 eV from the measured one on average and up to 1.1 eV off, and five vacancies other than O's in compounds with a gap were 0.2 to 1.1 eV too low; no alloy or metallic compound was checked, and of magnetic compounds only two oxides, whose O vacancies were 0.3 and 0.9 eV too high."}, "notes": ["It is in a supercell of 48 atoms that repeats every 10.4 Å.", "In the compound the chemical potential of Se is at most its element's, and wherever it is lower, the vacancy costs less by as much.", "Only the neutral defect was calculated, though in a crystal with a gap a charged one may cost less.", "The remaining notes are on the crystal's structure and ground state.", "Another structure of this formula, one from our own calculations in space group I-4, lies 5 meV per atom below the crystal.", "r²SCAN puts Cu's and Ag's filled d levels too high, so such a compound's gap is typically 0.6 to 1.1 eV too narrow, and can close."], "structure": {"cell": {"a": 5.58, "c": 11.187}, "sites": [["Cu", "4d", 0, 0.5, 0.25], ["Zn", "2a", 0, 0, 0], ["Ge", "2b", 0, 0, 0.5], ["Se", "8i", 0.2451, 0.2451, 0.3709]], "relaxed_in": "r²SCAN", "starting_structure": "a calculated one from the Materials Project"}, "values": {"formation_energy_with_its_atom_put_in_its_element_eV": 2.2, "the_same_with_no_atom_moved_eV": 3.2, "element_as": "trigonal Se (space group P3_121)", "change_of_net_moment_muB": 0.0}, "ground_state": {"method": "r²SCAN", "program": "dft", "energy_above_hull_meV_per_atom": 8, "magnetic_order": "none"}, "notes_on_the_results": {"notes": ["Relaxing moves the nearest atoms: 2 Cu by 0.52 Å outwards on average; 1 Ge by 0.47 Å inwards; 1 Zn by 0.61 Å outwards. The distances that shorten by 0.4 Å or more, to under 3.6 Å, are 3 Cu–Zn from 3.95 to 3.49 Å, 1 Cu–Ge from 3.95 to 3.54 Å and 1 Ge–Zn from 3.95 to 3.53 Å.", "The crystal's gap in r²SCAN is 0.09 eV, and the vacancy leaves no level deep in it, and no free electrons or holes. Its filled levels lie in the valence band or near it, so any electrons that it frees lie that low, which doesn't rule out a deep donor.", "A learned potential (PET-OMat) gave DFT its first guess. It also pushed the atoms around this vacancy to look for other minima, and found three low ones. None of those led DFT to a clearly lower form. From the undistorted crystal, DFT reached the same energy. Also relaxed: the same site from a pushed guess, 0.26 eV higher (its largest move is Cu's 0.78 Å and its shortest new contact is Cu–Ge at 2.58 Å)."]}, "run_times": {"this_property": ["The learned potential PET-OMat, relaxations of a supercell with a vacancy (47 atoms, 1 defect position): 37 s on 16 vCPUs (Intel Xeon).", "r²SCAN relaxation in a fixed cell, 6 runs (3×3×3 k-mesh): from 1.8 min (48 atoms, 4 steps) to 6.2 min (47 atoms, 17 steps) on 16 vCPUs, summing to 23 min.", "r²SCAN single point, 13 runs: from 45 s (8 atoms, 900 k-points) to 9.4 min (47 atoms, 150 k-points) on 16 vCPUs, summing to 38 min.", "r²SCAN single point (8 atoms, 162 k-points): 30 s on 4 vCPUs (AMD EPYC).", "Together these used 16 vCPU-hours.", "Its runs, timed or not, include those on the perfect crystal, but not any shared ones behind its element's energy."]}}